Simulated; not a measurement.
{"formula": "MnPS3", "space_group": "C2/m", "property": "relaxed structure and formation energy", "method": {"name": "r²SCAN+rVV10", "program": "dft", "known_error": "On layered crystals in our tests, it missed measured formation enthalpies by 0.08 eV per atom and volumes by 1.9% on average. Its competing phases and elements may have used any of our builds. Put on one zero, their energies agreed within 0.13 meV per atom in nine of ten, but about one magnetic run in fifty ended in another state."}, "notes": ["A learned potential took the relaxation's first steps, and DFT finished it. No distortion of lower symmetry was looked for, except any that an order of spins or orbitals brings, so the crystal may be unstable against one.", "The hull is built from a list of measured and predicted phases of these elements, in the same method. Most of those were relaxed by a learned potential and then loosely by DFT, which in a few left the potential's cell as it was.", "In our tests the cohesive energies of 22 transition metals missed by 0.4 eV per atom on average, and a compound carries its elements' errors in proportion.", "A label such as S1 counts that element's sites, in the structure's order.", "Without a U, the gap in r²SCAN+rVV10 of a compound with moments on an open d shell can be several times too narrow.", "r²SCAN+rVV10 can choose the wrong magnetic order, or give one to a crystal that really has none."], "values": {"formation_energy_eV_per_atom": -0.671, "energy_above_hull_meV_per_atom": 0, "cohesive_energy_eV_per_atom": 3.92, "band_gap_eV": 1.88, "gap_is_direct": false, "least_direct_gap_eV": 1.95, "density_g_per_cm3": 2.96, "volume_Å3_per_atom": 20.43, "magnetic_order": "antiferromagnetic", "kind_of_order_is_decided_in_this_method": true, "net_moment_μB_per_formula_unit": 0.0, "dimensions_of_bonding": 2, "is_polar": false, "nearest_neighbours_Å": {"P–S": 2.03, "Mn–S": 2.6}, "neighbours": {"Mn": "6 S at 2.60 Å [MnS₆ octahedron, angles 85 to 96°]", "P": "3 S at 2.03 Å and 1 P at 2.20 Å", "S1": "1 P at 2.03 Å and 2 Mn at 2.60 Å", "S2": "1 P at 2.03 Å and 2 Mn at 2.60 Å"}, "shortest_distances_of_other_pairs_Å": {"Mn–Mn": 3.47}, "lowest_mixture_of_other_formulas": [{"formula": "MnPS4", "space_group": "C2/m", "share_of_atoms": 0.6, "formation_energy_eV_per_atom": -0.541, "structure_is_by_analogy": true}, {"formula": "MnS", "space_group": "F-43m", "share_of_atoms": 0.2, "formation_energy_eV_per_atom": -1.103, "structure_is_from": "the Materials Project"}, {"formula": "PS", "space_group": "P2_1/c", "share_of_atoms": 0.2, "formation_energy_eV_per_atom": -0.182, "structure_is_by_analogy": true}], "energy_above_that_mixture_meV_per_atom": -89}, "measured": ["Measured: band gap 2.94 eV (layered MPS3 structure, 5 K, optical).", "Measured: band gap 3.0 eV (monoclinic)."], "structure": {"cell": {"a": 6.03, "b": 10.45, "c": 6.781, "beta": 107.02}, "sites": [["Mn", "4g", 0, 0.1673, 0], ["P", "4i", 0.4438, 0, 0.8305], ["S", "4i", 0.2558, 0, 0.248], ["S", "8j", 0.2449, 0.3373, 0.2497]], "relaxed_in": "r²SCAN+rVV10", "before_relaxation": {"source": "a calculated one from the Materials Project", "space_group": "C2/m", "cell": {"a": 6.076, "b": 10.515, "c": 7.053, "beta": 106.48}, "sites": [["Mn", "4g", 0, 0.1668, 0], ["P", "4i", 0.4462, 0, 0.8378], ["S", "4i", 0.2564, 0, 0.2391], ["S", "8j", 0.2405, 0.3387, 0.2391]]}}, "notes_on_the_results": {"notes": ["Through its 6 S, Mn shares edges with 3 Mn, and corners with 6 P. Through its 3 S, P shares corners with 6 Mn.", "The strongest bonds, judged by their lengths, form layers, and the shortest contact between those is P–S at 3.78 Å.", "The formation energy is relative to antiferromagnetic δ-Mn (lower in r²SCAN+rVV10 than its usual form), black P (measured enthalpies usually start from red P or else from white P, which lies higher) and orthorhombic S₈.", "The MnS in the mixture lies 13 meV per atom below its usual form, which is in space group Fm-3m (COD 9008675).", "The PS in the mixture lies 24 meV per atom below a measured form, which is in space group C2/c (COD 2106562).", "Another structure of this formula, one built by analogy with a form of MnPSe₃, in space group R-3, lies 1 meV per atom above the crystal, which counts as a tie, and has nearly the same volume.", "The band gap is indirect, from a point near k = (0.4, 1, −0.31) to a point near k = (0.65, 0, −0.39). The least direct gap lies at a point near k = (0.34, 1, −0.34). Here k is in the reciprocal axes of the conventional cell."]}, "run_times": {"relaxation_and_ground_state": ["r²SCAN+rVV10 single point (10 atoms, 45 k-points, spin-polarised): 14 s on 4 vCPUs (AMD EPYC).", "r²SCAN+rVV10 single point, 16 runs (spin-polarised): from 6 s (10 atoms, 96 k-points, light settings) to 15 s (20 atoms, 60 k-points, light settings) on 16 vCPUs (AMD EPYC), summing to 2.3 min.", "r²SCAN+rVV10 relaxation, 5 runs (10 atoms, spin-polarised): from 8 s (180 k-points, 2 steps) to 16 s (80 k-points, 9 steps) on 16 vCPUs (AMD EPYC), summing to 60 s.", "r²SCAN+rVV10 single point with band energies, 3 runs (10 atoms, 180 k-points, spin-polarised): from 10 s (bands at 20 k-points) to 23 s (bands at 119 k-points) on 16 vCPUs, summing to 47 s.", "Together these used 66 vCPU-minutes."]}}